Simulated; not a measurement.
{"formula": "GdCo12B6", "space_group": "R-3m", "property": "magnetic moments under pressure", "method": {"name": "r²SCAN, from cells of slightly less and more volume with the shape and atoms relaxed, at 0 K", "program": "dft", "known_error": "In our tests of r²SCAN on three strongly magnetic metals, the net moment's fall with pressure was within 12% of the measured one in two of them, but three times too small in YFe₂, and in 29 crystals whose d ln m/d ln V was 1 or more, another meta-GGA found no magnetic order in half, and typically differed by a factor of two in the rest."}, "notes": ["The remaining notes are on the crystal's structure and ground state.", "r²SCAN puts the magnetic metals Cr, Fe and Co too low in energy beside many of their compounds, so one that has been made can seem unstable, most of all where that element is among its competing phases.", "r²SCAN can give a metal moments that are too large, or that the real one lacks, and can choose the wrong order."], "structure": {"cell": {"a": 9.357, "c": 7.363}, "sites": [["Gd", "3a", 0, 0, 0], ["Co", "18g", 0.367, 0, 0.5], ["Co", "18h", 0.0908, 0.9092, 0.3676], ["B", "18h", 0.1488, 0.8512, 0.6208]], "relaxed_in": "r²SCAN", "starting_structure": "a calculated one from the Materials Project"}, "values": {"log_moment_slope_with_log_volume": 1.05, "hydrostatic_bulk_modulus_GPa": 219}, "ground_state": {"method": "r²SCAN", "program": "dft", "energy_above_hull_meV_per_atom": 13, "magnetic_order": "ferrimagnetic"}, "notes_on_the_results": {"notes": ["With 2% less and more volume (steps of 0.02 in ln V), and the shape and atoms relaxed, in the same magnetic order, the pressure changes by +4.59 and −4.18 GPa, which is a bulk modulus of 219 GPa. Each 1% of volume changes a by 0.34% and c by 0.33%.", "The integral of the spin density's size, which is 1.04 μB per atom, changes by −2.08% when squeezed and by +2.11% when stretched, so d ln m/d ln V is 1.05. The net moment changes by −0.305 and +0.314 μB per formula unit."]}, "run_times": {"this_property": ["r²SCAN relaxation in a fixed cell, 5 runs (19 atoms, 540 k-points, spin-polarised): from 30 s (3 steps) to 2.2 min (4 steps) on 16 vCPUs, summing to 7.0 min."]}}